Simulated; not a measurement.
{"formula": "Pr2Pd2O5", "space_group": "P4_2/m", "property": "effective masses", "method": {"name": "r²SCAN without spin–orbit coupling or phonons, as the bare bands' conductivity masses, averaged over each edge's carriers at 300 K", "program": "Our DFT code and BoltzTraP2 26.3.1"}, "notes": ["A carrier's mass is the harmonic mean over directions.", "The distance to the next band is the least at one k-point, among the states within 0.1 eV of the edge.", "Real 4f levels, which are left out, can lie within the gap, and then take the place of a band edge.", "The remaining notes are on the crystal's structure and ground state.", "Pr is calculated as trivalent, with its 4f electrons held in the core, so their moment and levels are left out. Its PAW file is pslibrary's, regenerated with an added f projector that was set by agreement with VASP.", "Pr's filled 4f level can really lie above the anions' bands, and narrow the gap greatly.", "In our tests on compounds of Rh, Ir, Pd, Pt or Au with oxygen or a halogen, the gap in r²SCAN was typically 30 to 50% narrower than HSE06's, which may itself be too wide."], "caution": "Some of these results are doubtful; see the notes after them.", "structure": {"cell": {"a": 6.655, "c": 5.603}, "sites": [["Pr", "4j", 0.108, 0.2621, 0], ["Pd", "4j", 0.4042, 0.6921, 0], ["O", "2e", 0, 0, 0.25], ["O", "8k", 0.1988, 0.5954, 0.2417]], "relaxed_in": "r²SCAN", "starting_structure": "a guess, made by putting other elements into another crystal's structure, and relaxing or resizing it with learned potentials"}, "values": {"electron_mass_mₑ": 1.5, "electron_masses_by_direction_mₑ": {"in the ab plane": 1.7, "along c": 1.2}, "electron_density_of_states_mass_mₑ": 1.4, "effective_density_of_conduction_states_at_300_K_per_cm3": 4.1e+19, "conduction_bottom_at": "Γ", "distance_to_the_next_conduction_band_eV": 1.03, "hole_mass_mₑ": 5.4, "hole_masses_by_direction_mₑ": {"in the ab plane": 7.4, "along c": 3.6}, "hole_density_of_states_mass_mₑ": 9.1, "effective_density_of_valence_states_at_300_K_per_cm3": 6.8e+20, "valence_top_at": "X", "distance_to_the_next_valence_band_eV": 0.0}, "ground_state": {"method": "r²SCAN", "program": "our DFT code", "energy_above_hull_meV_per_atom": 0, "magnetic_order_without_4f_moments": "none"}, "notes_on_the_results": {"notes": ["The gap of these bands, 1.48 eV, is well under HSE06's, 2.88, so their edges may be other states than the real ones, or have other shapes."], "on_the_method": {"known_error": "We have no test on bands as narrow as its holes', whose masses depend strongly on the functional, and whose real carriers often hop as small polarons."}}, "run_times": {"this_property": ["Our DFT code, r²SCAN single point with band energies, 2 runs (18 atoms, 36 k-points): 15 s (bands at 1 k-point) and 21 s (bands at 35 k-points) on 4 vCPUs (Intel Xeon).", "Our DFT code, r²SCAN single point with band energies, 4 runs (18 atoms, 36 k-points): from 15 s (bands at 141 k-points) to 41 s (bands at 320 k-points) on 16 vCPUs (Intel Xeon), summing to 1.8 min.", "BoltzTraP2, band interpolation and Boltzmann transport (18 atoms, 6 bands, 375 irreducible k-points): 4 s on 4 vCPUs (Intel Xeon).", "Together these used 31 vCPU-minutes."]}}